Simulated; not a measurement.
{"material": "amorphous SiO₂/largely crystalline HfO₂ with an oxide layer of 75% Pa and 25% Eu", "family": "dipole layers between amorphous silica and largely crystalline hafnia", "design": {"dopant": "Pa", "codopant": "Eu", "share": 25}, "added_cations_1e14_per_cm2": {"Eu": 1.81, "Pa": 5.44}, "method": "Learned potentials made this structure. NEP89 quenched the two films, and PET-MAD relaxed them, and then, with every mass set to 25 u, melted the middle of the stack at 5000 K, held it at 3200 K for 4.5 ps, cooled it to 1400 K in 9 ps and then to 100 K, and relaxed it. r²SCAN in VASP at 420 eV (PAW, Γ point, dipole correction) then relaxed it for up to 12 steps, towards 0.12 eV/Å. Atoms tagged 0 stayed where the potentials put them, and those tagged 2 moved as one body. A threshold shift is the vacuum step of a blank, which is the same stack with a layer of HfO₂, less this stack's. The learned potential is poor for open 4f shells, so it melted Y in place of Eu, and only the DFT relaxation tells the two apart. There Eu is trivalent, with its 4f electrons held in the core, so their levels are left out of the gap. Our DFT code has no PAW file of Eu, Gd or Yb with 4f in the core, so VASP calculated these cells. The undoped ones are our DFT code's.", "check_against_measurements": "This method missed its check: for six elements, differences between mean shifts were 0.32 V off, where 0.25 was allowed and predicting no change gives 0.44. That supports a large change's direction, and not its size. The other quantities are unchecked. No measured shift was compared for Eu. No measured shift was compared for Pa.", "limits": "There is no silicon channel, gate metal or fixed charge, and the layer was put at the interface by hand. The potentials have no explicit long-range electrostatics. PET-MAD's energies favour large dipoles more than r²SCAN's do, so it probably exaggerates differences between layers. The slab's free faces can set its gap. The melt's height is fixed by an assumed volume for each oxide, which the added thickness mostly repeats.", "note": "This is one small glass. Its step scatters from glass to glass by 0.6 to 1.2 V, depending on the layer, so only the mean of many is a prediction. A state's shares are of its weight inside VASP's PAW spheres, and another division would give other shares.", "zero_of_the_shifts": "The blank only adds HfO₂ to HfO₂, which should shift nothing, yet its vacuum step lies 0.26 ± 0.05 V from that of the stack with no layer, for an unknown cause. So the zero of these shifts is unsure by about that much, and those from the blank were mostly more negative than the measured ones.", "threshold_shift_of_all_cells_V": {"mean": -0.34, "standard_error": 0.055, "cells": 128, "mean_from_the_stack_with_no_layer": -0.075}, "r2SCAN": {"vacuum_step_hafnia_less_silica_eV": -1.51, "slab_gap_eV": 2.821, "highest_filled_state_shares": {"O": 0.9, "Si": 0.0, "Hf": 0.05, "Pa": 0.03, "Eu": 0.02}, "lowest_empty_state_shares": {"O": 0.01, "Si": 0.0, "Hf": 0.0, "Pa": 0.98, "Eu": 0.0}, "threshold_shift_V": 0.048, "largest_force_left_eV_per_angstrom": 0.103, "dopants": {"Eu": {"effective_coordination_number": 5.61, "oxygen_bond_angstrom": 2.31, "share_of_its_oxygens_on_Si": 0.44, "share_of_its_oxygens_on_Hf": 0.44}, "Pa": {"effective_coordination_number": 5.49, "oxygen_bond_angstrom": 2.173, "share_of_its_oxygens_on_Si": 0.56, "share_of_its_oxygens_on_Hf": 0.33}}, "Si_O_Si_bridges": 38, "oxygens_on_one_Si": 20, "O_O_bonds": 0}, "structure_from_the_learned_potentials": {"cell_angstrom": [10.5, 10.5, 30.0], "elements": "O Si O O O O O O O O O O O Si Si Si O O Si Si O O O O Si Si O Si Si O Si O Si O O O O Si O Si Si O O O Si O O O O O Si O O O O O O O Si O Si O Si O O Si Si Si Si O O O Hf O O Hf Hf O O O O O O O O O O O O Hf O O O Hf O Hf O O O O O O Hf O Hf O O Hf Hf Hf O O Hf O O O Hf Hf O O O O Hf O Hf Hf O Hf O Hf O Hf O O Hf Hf O O O Hf O O O Hf Pa O O O O O Pa O O Eu Pa O O Pa O O O Eu O O O O O Pa O Pa", "tags": "01100111000100001100110111110001100100111000001010010110000111100011001111121122222111212221111211212221112211212222112211212122112221122211121211111111111111111111111111", "positions_angstrom": [[9.02, 7.674, 6.202], [9.626, 7.569, 11.575], [2.699, 7.057, 11.082], [6.569, 7.898, 8.812], [5.704, 0.952, 7.854], [0.728, 2.189, 17.437], [4.326, 5.507, 15.794], [2.476, 1.634, 10.016], [7.184, 9.766, 6.265], [5.627, 4.313, 5.636], [6.888, 3.154, 7.521], [1.53, 2.658, 12.338], [9.786, 10.264, 6.162], [10.114, 6.482, 6.54], [3.222, 9.884, 6.483], [6.782, 3.162, 5.893], [1.117, 5.442, 12.529], [8.922, 1.998, 16.313], [4.653, 4.762, 6.902], [9.652, 3.538, 6.177], [5.682, 6.223, 10.55], [0.283, 7.369, 10.402], [3.261, 10.345, 8.035], [5.771, 2.615, 9.873], [2.509, 5.517, 11.711], [1.757, 7.768, 9.89], [6.128, 0.651, 14.64], [7.999, 5.518, 15.413], [9.175, 4.836, 8.799], [6.327, 1.685, 5.402], [5.993, 0.391, 6.33], [6.748, 10.02, 10.259], [6.962, 9.756, 14.477], [0.166, 2.249, 6.036], [3.303, 5.57, 6.478], [2.09, 0.441, 13.491], [5.41, 5.811, 7.868], [2.508, 6.942, 6.895], [1.944, 9.422, 9.963], [5.688, 2.619, 11.468], [7.653, 8.89, 9.501], [2.224, 7.022, 8.487], [3.272, 8.268, 6.402], [9.987, 6.098, 8.132], [8.67, 9.215, 6.693], [1.891, 0.118, 5.861], [8.415, 8.207, 10.715], [4.352, 3.371, 7.739], [4.472, 9.888, 11.808], [10.084, 5.055, 5.73], [0.534, 0.724, 6.565], [9.752, 4.289, 10.214], [1.067, 7.062, 6.183], [3.04, 2.694, 14.604], [4.114, 2.565, 11.826], [8.748, 9.251, 8.314], [8.274, 3.358, 5.321], [9.363, 3.619, 7.76], [5.638, 2.512, 8.327], [2.491, 4.301, 10.577], [6.068, 10.189, 11.733], [3.809, 5.165, 12.601], [1.828, 1.988, 13.848], [4.597, 10.316, 5.762], [0.81, 0.624, 8.194], [6.348, 6.304, 9.068], [2.669, 2.787, 11.147], [0.012, 1.565, 16.14], [2.168, 0.381, 9.084], [7.698, 5.417, 9.063], [10.18, 8.406, 12.791], [8.601, 4.355, 14.374], [0.197, 7.677, 18.978], [9.02, 9.115, 19.008], [7.321, 9.384, 20.965], [2.054, 0.922, 24.246], [2.064, 10.157, 20.576], [0.308, 8.985, 20.925], [3.802, 7.321, 24.678], [3.802, 10.128, 24.619], [7.301, 10.13, 24.626], [7.304, 2.071, 24.677], [3.803, 4.878, 24.624], [3.58, 0.969, 20.44], [8.8, 1.501, 19.362], [3.64, 2.252, 17.424], [9.043, 4.925, 22.67], [6.635, 6.125, 14.628], [9.052, 7.646, 22.863], [9.052, 0.924, 24.249], [5.551, 10.173, 22.665], [7.315, 6.525, 20.96], [2.06, 6.624, 19.016], [5.422, 10.392, 20.522], [0.499, 8.024, 17.092], [2.053, 6.173, 24.251], [0.275, 6.272, 20.68], [8.886, 2.439, 12.674], [9.042, 10.174, 22.664], [5.435, 4.021, 18.778], [7.301, 4.881, 24.632], [5.552, 4.925, 22.669], [5.554, 0.923, 24.25], [8.906, 6.629, 18.96], [5.636, 5.198, 20.527], [3.801, 8.957, 21.001], [3.803, 2.069, 24.676], [0.304, 3.509, 23.151], [9.022, 5.241, 20.565], [2.047, 5.224, 20.534], [2.05, 4.92, 22.668], [0.422, 0.017, 16.013], [3.805, 8.759, 23.148], [2.054, 2.394, 22.859], [5.553, 7.646, 22.865], [2.05, 10.169, 22.663], [3.877, 7.672, 19.174], [9.214, 10.382, 20.478], [0.301, 10.128, 24.616], [0.304, 7.321, 24.676], [0.562, 0.986, 20.39], [5.711, 6.624, 18.985], [0.304, 8.758, 23.146], [1.699, 8.296, 14.541], [7.303, 3.514, 23.153], [0.244, 2.661, 19.294], [7.304, 7.322, 24.679], [3.804, 3.51, 23.15], [0.186, 3.778, 21.059], [4.967, 7.52, 15.519], [0.305, 2.07, 24.675], [9.052, 6.175, 24.254], [5.555, 2.396, 22.864], [5.576, 9.107, 19.062], [7.302, 7.844, 19.439], [5.554, 6.174, 24.254], [9.053, 2.398, 22.862], [0.302, 4.879, 24.622], [6.736, 9.274, 12.906], [4.047, 2.616, 19.341], [3.998, 3.768, 21.048], [2.053, 7.643, 22.861], [2.108, 3.611, 19.295], [7.302, 8.763, 23.15], [7.59, 2.167, 14.514], [6.299, 2.219, 16.726], [9.265, 4.03, 18.886], [5.908, 1.538, 19.545], [3.964, 9.318, 15.019], [8.488, 10.283, 14.605], [7.46, 2.987, 18.203], [0.464, 2.281, 14.7], [8.876, 6.178, 12.119], [2.227, 9.276, 16.58], [2.982, 9.04, 13.15], [6.361, 1.28, 12.074], [6.541, 3.916, 11.91], [5.833, 5.818, 12.625], [9.003, 6.719, 15.566], [6.618, 8.631, 15.568], [7.316, 3.921, 20.887], [9.958, 8.557, 15.008], [4.595, 7.429, 13.471], [3.88, 7.842, 17.165], [7.474, 4.662, 16.716], [5.918, 3.473, 14.353], [3.85, 6.249, 20.711], [4.48, 3.498, 15.988], [2.238, 9.233, 18.856], [9.804, 4.231, 12.379]]}, "structure_after_r2SCAN": {"cell_angstrom": [10.5, 10.5, 30.0], "elements": "O Si O O O O O O O O O O O Si Si Si O O Si Si O O O O Si Si O Si Si O Si O Si O O O O Si O Si Si O O O Si O O O O O Si O O O O O O O Si O Si O Si O O Si Si Si Si O O O Hf O O Hf Hf O O O O O O O O O O O O Hf O O O Hf O Hf O O O O O O Hf O Hf O O Hf Hf Hf O O Hf O O O Hf Hf O O O O Hf O Hf Hf O Hf O Hf O Hf O O Hf Hf O O O Hf O O O Hf Pa O O O O O Pa O O Eu Pa O O Pa O O O Eu O O O O O Pa O Pa", "tags": "01100111000100001100110111110001100100111000001010010110000111100011001111121122222111212221111211212221112211212222112211212122112221122211121211111111111111111111111111", "positions_angstrom": [[9.02, 7.674, 6.202], [9.708, 7.652, 11.558], [2.827, 7.134, 11.036], [6.569, 7.898, 8.812], [5.704, 0.952, 7.854], [1.095, 2.925, 17.224], [4.645, 5.851, 15.72], [2.566, 1.669, 9.954], [7.184, 9.766, 6.265], [5.627, 4.313, 5.636], [6.888, 3.154, 7.521], [1.692, 2.749, 12.221], [9.786, 10.264, 6.162], [10.114, 6.482, 6.54], [3.222, 9.884, 6.483], [6.782, 3.162, 5.893], [1.319, 5.49, 12.449], [9.225, 2.454, 16.306], [4.653, 4.762, 6.902], [9.652, 3.538, 6.177], [5.725, 6.244, 10.57], [0.352, 7.398, 10.391], [3.261, 10.345, 8.035], [5.827, 2.589, 9.856], [2.715, 5.578, 11.638], [1.814, 7.797, 9.875], [6.334, 0.972, 14.739], [8.398, 5.905, 15.28], [9.175, 4.836, 8.799], [6.327, 1.685, 5.402], [5.993, 0.391, 6.33], [6.932, 10.097, 10.255], [7.193, 10.099, 14.502], [0.166, 2.249, 6.036], [3.303, 5.57, 6.478], [2.216, 0.518, 13.434], [5.41, 5.811, 7.868], [2.508, 6.942, 6.895], [1.984, 9.454, 9.99], [5.831, 2.709, 11.435], [7.684, 8.871, 9.493], [2.224, 7.022, 8.487], [3.272, 8.268, 6.402], [9.987, 6.098, 8.132], [8.67, 9.215, 6.693], [1.891, 0.118, 5.861], [8.426, 8.135, 10.694], [4.352, 3.371, 7.739], [4.693, 10.016, 11.701], [10.084, 5.055, 5.73], [0.534, 0.724, 6.565], [9.799, 4.331, 10.216], [1.067, 7.062, 6.183], [3.234, 2.701, 14.535], [4.246, 2.625, 11.781], [8.748, 9.251, 8.314], [8.274, 3.358, 5.321], [9.363, 3.619, 7.76], [5.638, 2.512, 8.327], [2.703, 4.38, 10.481], [6.29, 10.34, 11.723], [3.975, 5.246, 12.579], [1.992, 2.083, 13.728], [4.597, 10.316, 5.762], [0.81, 0.624, 8.194], [6.348, 6.304, 9.068], [2.832, 2.85, 11.037], [0.324, 2.1, 16.079], [2.168, 0.381, 9.084], [7.698, 5.417, 9.063], [10.262, 8.62, 12.681], [8.816, 4.587, 14.32], [0.772, 8.453, 18.882], [9.63, 9.919, 18.858], [7.909, 10.213, 20.776], [2.654, 1.813, 24.056], [2.662, 10.969, 20.379], [0.926, 9.825, 20.772], [4.403, 8.212, 24.488], [4.403, 11.019, 24.429], [7.902, 11.021, 24.436], [7.905, 2.962, 24.487], [4.404, 5.77, 24.434], [4.183, 1.783, 20.298], [9.349, 2.316, 19.275], [4.073, 2.81, 17.406], [9.644, 5.816, 22.48], [6.991, 6.465, 14.577], [9.653, 8.538, 22.673], [9.653, 1.816, 24.059], [6.152, 11.064, 22.475], [7.896, 7.342, 20.786], [2.637, 7.434, 18.906], [6.003, 11.18, 20.342], [0.994, 8.593, 16.97], [2.654, 7.064, 24.061], [0.842, 7.08, 20.516], [8.98, 2.617, 12.709], [9.643, 11.065, 22.475], [5.994, 4.779, 18.697], [7.902, 5.772, 24.442], [6.153, 5.816, 22.48], [6.155, 1.814, 24.06], [9.476, 7.434, 18.814], [6.215, 6.039, 20.363], [4.399, 9.799, 20.821], [4.404, 2.96, 24.486], [0.904, 4.4, 22.961], [9.597, 6.042, 20.374], [2.628, 6.031, 20.364], [2.651, 5.812, 22.478], [0.779, 0.565, 16.014], [4.406, 9.65, 22.958], [2.654, 3.285, 22.669], [6.154, 8.537, 22.675], [2.651, 11.06, 22.473], [4.465, 8.458, 19.008], [9.828, 11.194, 20.311], [0.902, 11.02, 24.426], [0.905, 8.212, 24.486], [1.172, 1.784, 20.112], [6.312, 7.426, 18.822], [0.904, 9.649, 22.957], [2.023, 8.515, 14.416], [7.904, 4.405, 22.964], [0.803, 3.492, 19.1], [7.905, 8.214, 24.489], [4.404, 4.401, 22.96], [0.803, 4.607, 20.873], [5.353, 7.78, 15.384], [0.906, 2.961, 24.486], [9.652, 7.066, 24.064], [6.156, 3.288, 22.675], [6.146, 9.906, 18.882], [7.89, 8.65, 19.278], [6.155, 7.065, 24.064], [9.654, 3.289, 22.672], [0.903, 5.77, 24.432], [6.96, 9.534, 12.965], [4.561, 3.435, 19.239], [4.514, 4.627, 20.89], [2.654, 8.534, 22.671], [2.668, 4.424, 19.091], [7.903, 9.654, 22.961], [7.833, 2.47, 14.548], [6.694, 2.974, 16.466], [9.788, 4.785, 18.754], [6.477, 2.332, 19.344], [4.364, 9.517, 14.695], [8.698, 10.733, 14.58], [7.918, 3.666, 18.154], [0.645, 2.63, 14.511], [9.079, 6.232, 12.148], [2.71, 9.845, 16.353], [3.242, 9.123, 12.968], [6.544, 1.421, 12.082], [6.704, 4.019, 11.745], [6.028, 5.83, 12.645], [9.494, 7.028, 15.299], [6.986, 8.938, 15.588], [7.888, 4.739, 20.707], [10.302, 8.978, 14.903], [4.896, 7.512, 13.343], [4.384, 8.376, 17.016], [8.039, 5.255, 16.734], [6.049, 3.87, 14.114], [4.445, 7.08, 20.536], [4.674, 3.799, 15.714], [2.823, 10.008, 18.665], [10.028, 4.323, 12.343]]}, "run_times": ["melt and quench of 2 cells with the learned potential PET-MAD, 64 runs (170 atoms): 2,748 to 5,863 s each on 4 vCPUs (AMD EPYC, Intel Xeon).", "r²SCAN relaxation in VASP, 128 runs (170 atoms): 1,240 to 6,112 s each on 16 vCPUs (AMD EPYC, Intel Xeon).", "HSE06 single point in VASP, 4 runs (170 atoms): 1,778 to 3,280 s each on 16 vCPUs (AMD EPYC)."]}